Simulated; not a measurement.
{"formula": "TiFeH", "space_group": "Pmma", "property": "plasma frequency and Fermi velocity", "method": {"name": "r²SCAN", "program": "The DFT code and BoltzTraP2 26.3.1", "known_error": "In our tests on 28 metals, its plasma frequencies missed the measured ones by 13% in the median and were mostly too high, most of all in the magnets Fe and FeSn, at 1.7 and 2.6 times the measured."}, "notes": ["BoltzTraP2 interpolated the bands from 1384 irreducible k-points. The sums over the Fermi surface are at 300 K, without spin–orbit coupling. The plasma frequency is Drude's, unscreened. All electrons are taken to have one mean free path λ, which isn't calculated. Correlations that make electrons heavier are left out.", "These are the figures of the magnetic order that is given, and can change much with that order.", "The remaining notes are on the crystal's structure and ground state.", "r²SCAN can give a metal moments that are too large, or that the real one lacks, and can choose the wrong order."], "values": {"plasma_frequency_eV": 3.86, "rms_fermi_velocity_1e5_m_per_s": 3.85, "resistivity_times_mean_free_path_1e-16_ohm_m2": 13.8, "lowest_plasma_frequency_eV": 3.57, "highest_plasma_frequency_eV": 4.08, "resistivity_times_mean_free_path_along_best_axis_1e-16_ohm_m2": 12.1, "resistivity_times_mean_free_path_along_worst_axis_1e-16_ohm_m2": 15.8, "spin_polarisation_of_current_percent": 66}, "structure": {"cell": {"a": 4.392, "b": 2.996, "c": 4.451}, "sites": [["Ti", "2e", 0.25, 0, 0.2534], ["Fe", "2f", 0.25, 0.5, 0.7084], ["H", "2b", 0, 0.5, 0]], "relaxed_in": "r²SCAN", "starting_structure": "a calculated one from the Materials Project"}, "ground_state": {"method": "r²SCAN", "program": "dft", "energy_above_hull_meV_per_atom": 124, "magnetic_order": "ferromagnetic"}, "notes_on_the_results": {"notes": ["The plasma frequency is 4.08 eV along a, 3.90 along b and 3.57 along c, with a root mean square of 3.86.", "The resistivity times λ is 12.1 × 10⁻¹⁶ Ω m² along a, 13.9 along b and 15.8 along c, with a harmonic mean of 13.8.", "The mean plasma frequency is 3.51 eV for the majority spin and 1.59 eV for the minority spin, which add in squares. In these sums the two spins have 0.25 and 0.13 states per eV and atom, with root-mean-square velocities of 4.34 and 2.70 × 10⁵ m/s. With one relaxation time, the current's spin polarisation is 66%, in favour of the majority spin."]}, "run_times": {"this_property": ["r²SCAN single point with band energies, 6 runs (6 atoms, 1,408 k-points, spin-polarised): from 11 s (bands at 216 k-points) to 17 s (bands at 692 k-points) on 16 vCPUs (AMD EPYC), summing to 87 s.", "BoltzTraP2, band interpolation and Boltzmann transport, 3 runs (6 atoms, 11 bands): from 10 s (216 irreducible k-points) to 19 s (1,384 irreducible k-points) on 4 vCPUs (AMD EPYC), summing to 41 s.", "Together these used 26 vCPU-minutes."]}}